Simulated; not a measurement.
{"formula": "Ca3YRhO6", "space_group": "R-3c", "property": "lattice thermal conductivity", "of": {"temperature_K": 600}, "method": {"name": "the phonons' Boltzmann equation with three-phonon, four-phonon and isotope scattering, and wave-like tunnelling between branches, on forces from r²SCAN", "program": "The DFT code, phono3py 4.13 and FourPhonon 1.3, with our own scripts for the force constants", "known_error": "In our test of r²SCAN near 300 K on 7 crystals with such strongly damped phonons, it was typically a factor of 1.4 from the measured value, and mostly too low."}, "notes": ["The crystal is taken as perfectly ordered, and any mixing of its elements on one kind of site, as in a solid solution, would usually lower the conductivity, and greatly if their masses differ widely.", "The conductivity is a mean over directions, for the perfect lattice as it is at 0 K, whether or not that survives to this temperature.", "The force constants were fitted to the forces in 64 randomly displaced supercells, with Born charges found by perturbation theory with r²SCAN.", "The strongest bonds set the cubic forces' share, which says little of a loosely held atom.", "The carriers' medians are weighted by the heat that each mode carries, and that of the free path needn't be the product of the other two. These medians follow whichever modes still carry the heat, so more scattering can raise them.", "Branches are counted from the lowest at each wavevector.", "The phonons' mesh has 375 wavevectors, and a listed mode's share of the heat is that of all its equivalent wavevectors together. The modes nearest Γ also stand for the longer waves that the mesh misses, so their shares, and those of the lowest frequencies, depend on the mesh. The four-phonon rates are sampled at random, so the lifetime and share of a mode that is scattered mostly that way can be far off.", "Tunnelling between branches is in the conductivity, and is left out of the shares of the heat and of the medians.", "Wavevectors q are in the reciprocal axes of the conventional cell.", "The remaining notes are on the crystal's structure and ground state.", "In our tests on compounds of Rh, Ir, Pd, Pt or Au with oxygen or a halogen, the gap in r²SCAN was typically 30 to 50% narrower than HSE06's, which may itself be too wide."], "caution": "Some of these results are doubtful; see the notes after them.", "values": {"conductivity_W_per_m_K": 2.1, "conductivity_by_axis_W_per_m_K": {"a": 1.6, "b": 1.6, "c": 3.0}, "isotopically_pure_conductivity_W_per_m_K": 2.1, "conductivity_in_100_nm_grains_W_per_m_K": 1.9, "conductivity_by_axis_within_one_100_nm_grain_W_per_m_K": {"a": 1.5, "b": 1.5, "c": 2.7}, "frequency_below_which_heat_is_carried_in_100_nm_grains_cm-1": {"50%": 89, "90%": 305}, "percent_of_heat_by_the_lowest_three_branches_in_100_nm_grains": 59, "lattice_thermal_diffusivity_mm2_per_s": 0.67, "isochoric_heat_capacity_MJ_per_m3_K": 3.09, "heat_carriers": {"median_free_path_nm": 5.1, "median_speed_km_per_s": 3.2, "median_lifetime_ps": 1.4, "percent_of_heat_capacity_that_carries_half_the_heat": 0.97}, "frequency_below_which_heat_is_carried_cm-1": {"50%": 80, "90%": 290}, "percent_of_heat_by_frequency_cm-1": {"0 to 50": 29, "50 to 100": 32, "100 to 150": 14, "150 to 200": 5, "200 to 250": 5, "250 to 300": 5, "300 to 350": 2, "350 to 400": 1, "400 to 450": 2, "over 450": 5}, "percent_of_heat_by_branch": {"1": 18, "2": 22, "3": 24, "4": 6, "5": 4, "6": 1, "7 to 66": 26}, "modes_that_carry_the_most_heat": [{"branch": 3, "at": "q = (0, 0, 1/5)", "equivalent_wavevectors": 2, "frequency_cm-1": 46, "speed_km_per_s": 7.6, "lifetime_ps": 11, "percent_of_heat": 5.7}, {"branch": 3, "at": "q = (1/5, 0, 0)", "equivalent_wavevectors": 6, "frequency_cm-1": 49, "speed_km_per_s": 5.9, "lifetime_ps": 3.5, "percent_of_heat": 4.4}, {"branch": 3, "at": "q = (0, 1/5, 1/5)", "equivalent_wavevectors": 6, "frequency_cm-1": 64, "speed_km_per_s": 6.4, "lifetime_ps": 2.9, "percent_of_heat": 3.5}, {"branch": 2, "at": "q = (1/5, 0, 0)", "equivalent_wavevectors": 6, "frequency_cm-1": 30, "speed_km_per_s": 3.8, "lifetime_ps": 6.4, "percent_of_heat": 3.4}, {"branch": 3, "at": "q = (1/5, 0, 1/5)", "equivalent_wavevectors": 6, "frequency_cm-1": 69, "speed_km_per_s": 6.3, "lifetime_ps": 2.1, "percent_of_heat": 2.5}, {"branch": 1, "at": "q = (1/5, 0, 0)", "equivalent_wavevectors": 6, "frequency_cm-1": 24, "speed_km_per_s": 3.2, "lifetime_ps": 6.7, "percent_of_heat": 2.4}, {"branch": 2, "at": "q = (0, 1/5, 1/5)", "equivalent_wavevectors": 6, "frequency_cm-1": 39, "speed_km_per_s": 3.9, "lifetime_ps": 5.0, "percent_of_heat": 2.2}, {"branch": 2, "at": "q = (1/5, 0, 1/5)", "equivalent_wavevectors": 6, "frequency_cm-1": 37, "speed_km_per_s": 3.7, "lifetime_ps": 5.0, "percent_of_heat": 2.0}], "heat_capacity_weighted_anharmonic_linewidth_percent_of_frequency": 6.4, "cubic_forces_at_classical_thermal_displacements_percent_of_harmonic": 20, "four_phonon_percent_of_heat_carrying_phonons_scattering": 19, "tunnelling_percent_of_conductivity": 37}, "structure": {"cell": {"a": 9.339, "c": 11.086}, "sites": [["Ca", "18e", 0.3682, 0, 0.25], ["Y", "6a", 0, 0, 0.25], ["Rh", "6b", 0, 0, 0], ["O", "36f", 0.0281, 0.1894, 0.3892]], "relaxed_in": "r²SCAN", "starting_structure": "a guess, made by putting other elements into a known structure and scaling its cell"}, "ground_state": {"method": "r²SCAN", "program": "dft", "energy_above_hull_meV_per_atom": 37, "magnetic_order": "none"}, "notes_on_the_results": {"notes": ["The conductivity would be 18% higher without four-phonon scattering, and unchanged in the relaxation-time approximation.", "Our own correction for the longest sound waves, which phono3py's mesh samples poorly, gives 8% of the conductivity.", "The grains' walls are taken to scatter every phonon. The conductivity in grains includes 0.77 W/(m K) of tunnelling, which was calculated again with the walls' scattering added to the modes' widths. The values by axis within one grain include tunnelling.", "Tunnelling isn't calculated again for the mean values without four-phonon scattering and with one isotope of each element, but is held at 0.77 W/(m K).", "By the fitted force constants, the lowest optical mode at Γ is 106 cm⁻¹, moving the atoms mostly perpendicular to c, with 60% of its kinetic energy on Y, 20% on O and 20% on Ca; and the lowest mode of the waves that double the cell, at q = (1/2, 0, 1/2), is 69 cm⁻¹, moving the atoms mostly perpendicular to c, with 32% of its kinetic energy on Y, 27% on O, 23% on Ca and 18% on Rh. A mode can be low because its atoms are heavy, so these shares needn't show which atom is held most loosely.", "At 600 K its phonons are strongly damped. Heat then also shifts their frequencies, which is left out, and can change the value by a third or more.", "A separate calculation of its harmonic spectrum, by frozen waves, found no imaginary mode at its own wavevectors."]}, "run_times": {"this_property": ["Drawing of randomly displaced supercells: 2 s on 4 vCPUs (AMD EPYC).", "r²SCAN single point, 62 runs: from 9 s (88 atoms, 4 k-points) to 28 s (110 atoms, 2×2×2 k-mesh) on 16 vCPUs (AMD EPYC), summing to 16 min.", "r²SCAN single point, 6 runs (66 atoms, 4 k-points): 16 to 24 s each on 4 vCPUs (AMD EPYC), summing to 2.1 min.", "r²SCAN DFPT permittivity and Born charges with their ground state (22 atoms, 54 k-points, further k-points of its own for the field's response): 22 s on 16 vCPUs (AMD EPYC).", "phono3py and FourPhonon, phonon Boltzmann transport with three-phonon scattering and randomly sampled four-phonon processes, after a fit of force constants to given forces (22 atoms, 375 three-phonon q-points): 5.1 min on 16 vCPUs (Intel Xeon).", "Together these used 5.8 vCPU-hours."]}}